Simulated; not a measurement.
{"formula": "Sn2As2Te5", "space_group": "P-3m1", "property": "relaxed structure and formation energy", "method": {"name": "r²SCAN+rVV10", "program": "dft", "known_error": "On layered crystals in our tests, it missed measured formation enthalpies by 0.08 eV per atom and volumes by 1.9% on average. Its competing phases and elements may have used any of our builds. Put on one zero, their energies agreed within 0.13 meV per atom in nine of ten, but about one magnetic run in fifty ended in another state."}, "notes": ["A learned potential took the relaxation's first steps, and DFT finished it. No distortion of lower symmetry was looked for, except any that an order of spins or orbitals brings, so the crystal may be unstable against one.", "The hull is built from a list of measured and predicted phases of these elements, in the same method. Most of those were relaxed by a learned potential and then loosely by DFT, which in a few left the potential's cell as it was.", "A label such as Te1 counts that element's sites, in the structure's order.", "The formation energy is relative to grey Sn, grey As and trigonal Te.", "Our list of phases has no other structure of this formula, so none was compared.", "With spin–orbit coupling a gap in r²SCAN+rVV10 is usually too narrow, so it needn't be nearer the real one than the gap without."], "caution": "Some of these results are doubtful; see the notes after them.", "structure": {"cell": {"a": 4.239, "c": 17.031}, "sites": [["Sn", "2d", "1/3", "2/3", 0.1148], ["As", "2c", 0, 0, 0.3325], ["Te", "1a", 0, 0, 0], ["Te", "2d", "1/3", "2/3", 0.419], ["Te", "2d", "1/3", "2/3", 0.7739]], "relaxed_in": "r²SCAN+rVV10", "before_relaxation": {"source": "a calculated one, made by putting other elements into a structure from the Materials Project or the Crystallography Open Database and relaxing it with the learned potential PET-OMat", "space_group": "P-3m1", "cell": {"a": 4.276, "c": 17.514}, "sites": [["Sn", "2d", "1/3", "2/3", 0.1127], ["As", "2c", 0, 0, 0.325], ["Te", "1a", 0, 0, 0], ["Te", "2d", "1/3", "2/3", 0.4098], ["Te", "2d", "1/3", "2/3", 0.7778]]}}, "values": {"formation_energy_eV_per_atom": -0.1, "energy_above_hull_meV_per_atom": 34, "cohesive_energy_eV_per_atom": 2.94, "band_gap_eV": 0.14, "gap_is_direct": false, "least_direct_gap_eV": 0.18, "density_g_per_cm3": 6.42, "volume_Å3_per_atom": 29.45, "magnetic_order": "none", "formation_energy_with_spin_orbit_eV_per_atom": -0.093, "band_gap_with_spin_orbit_eV": 0.0, "states_at_fermi_level_with_spin_orbit_per_eV_per_atom": 0.014, "dimensions_of_bonding": 2, "is_polar": false, "nearest_neighbours_Å": {"As–Te": 2.86, "Sn–Te": 3.1}, "neighbours": {"Sn": "6 Te (3 at 3.10 and 3 at 3.13 Å) [SnTe₆ octahedron, angles 85 to 94°]", "As": "6 Te (3 at 2.86 and 3 at 3.05 Å)", "Te1": "6 Sn at 3.13 Å", "Te2": "3 As at 2.86 Å", "Te3": "3 As at 3.05 Å and 3 Sn at 3.10 Å"}, "lowest_mixture_of_other_formulas": [{"formula": "Sn3Te4", "space_group": "R-3m", "share_of_atoms": 0.518, "formation_energy_eV_per_atom": -0.252, "structure_is_from": "Alexandria"}, {"formula": "As2Te3", "space_group": "C2/m", "share_of_atoms": 0.432, "formation_energy_eV_per_atom": -0.007, "structure_is_from": "the Materials Project"}, {"formula": "As", "share_of_atoms": 0.049}], "energy_above_that_mixture_meV_per_atom": 34}, "notes_on_the_results": {"notes": ["The values with spin–orbit coupling rest on a further run, with no atom moved. All the others leave it out. The states at the Fermi level that it has with the coupling are averaged over about 0.1 eV, and the mesh of k-points doesn't resolve so few.", "With a gap as narrow as this crystal's, r²SCAN+rVV10 can put the wrong valley lowest, as it does in Ge.", "Through their 3 As, Te2 and Te3 each share edges with 3 Te, and corners with 9 Te (Te–As–Te 88 to 175°). That count leaves out Sn.", "The strongest bonds, judged by their lengths, form layers, and the shortest contact between those is Te–Te at 3.69 Å.", "No moments survive from a start with parallel spins.", "The band gap is indirect, from a point near k = (0.1, 0, 0.3) to a point near k = (0.06, 0.06, 0.02). At their nearest, the two edges' k-points lie 0.14 Å⁻¹ apart. The least direct gap lies at a point near k = (0.1, 0, 0.32). Here k is in the reciprocal axes of the conventional cell.", "With spin–orbit coupling it has no gap, as the valence and conduction bands touch.", "In r²SCAN+rVV10, a gap as narrow as this crystal's is often half the real one, or less."]}, "run_times": {"relaxation_and_ground_state": ["The learned potential PET-MAD, first guess at the structure, which DFT may not use (9 atoms): 11 s on 4 vCPUs (Intel Xeon).", "r²SCAN+rVV10 single point, 2 runs (9 atoms): 5 s (36 k-points, spin-polarised) and 5 s (72 k-points) on 4 vCPUs (AMD EPYC).", "r²SCAN+rVV10 relaxation (9 atoms, 98 k-points, 8 steps): 29 s on 4 vCPUs (Intel Xeon 6975P-C).", "r²SCAN+rVV10 relaxation (9 atoms, 225 k-points, 5 steps): 13 s on 16 vCPUs (AMD EPYC).", "r²SCAN+rVV10 single point with band energies, 5 runs (9 atoms, 144 k-points): from 14 s (bands at 51 k-points) to 57 s (bands at 96 k-points) on 4 vCPUs (Intel Xeon), summing to 2.3 min.", "r²SCAN+rVV10+SOC single point with band energies (9 atoms, 72 k-points, bands at 11 k-points): 38 s on 4 vCPUs (Intel Xeon Platinum 8488C).", "r²SCAN+rVV10+SOC single point with density of states (9 atoms, 98 k-points, 784-point k-mesh for the density of states): 1.9 min on 16 vCPUs (AMD EPYC).", "Together these used 49 vCPU-minutes."]}}